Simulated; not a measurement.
{"formula": "HfV3O9", "space_group": "Cc", "property": "magnetic ordering temperature, exchange couplings and magnons", "method": {"name": "r²SCAN+U (U = 1 eV on V) fit to collinear orders' energies, with a classical Monte Carlo", "program": "The DFT code and UppASD 6.0.2", "known_error": "On oxides and fluorides with a U it was mostly too low, and came within a quarter of the measured ordering temperature for 7 of 9 in our first test but only 1 of 11 in a second, where it gave 0.1 to 2 times the measured one, and it was far too high for a ferromagnetic iodide."}, "notes": ["These values belong to the calculated collinear order, which may well not be the real one, and another order would have others.", "The couplings are from the energies of collinear orders, with the relaxed crystal held. 15 runs were made, in cells of up to 52 atoms. The k-meshes have 24 to 45 points.", "The Curie–Weiss temperature is much rougher than an ordering temperature, and can have the wrong sign where couplings compete.", "A coupling's neighbours are the number of such pairs that an atom of its first site has, on average.", "With the same couplings, quantum spins S would have mean-field and Curie–Weiss temperatures (S + 1)/S times as large as these classical ones.", "With a U the couplings and magnons may still be too strong. Classical spins order too low, which can hide that in the temperature.", "An element's sites are numbered as they come in the structure.", "The values leave out spin–orbit coupling.", "The remaining notes are on the crystal's structure and ground state.", "r²SCAN+U can choose the wrong magnetic order, or give one to a crystal that really has none.", "A U can give moments to a compound with one d electron that really has none, as it does the metal SrVO₃, and VO₂, whose ions really pair."], "caution": "The crystal's structure or ground state is in some doubt; see the notes after the results.", "values": {"curie_temperature_K": 4.2, "mean_field_temperature_K": 6.9, "curie_weiss_temperature_K": 6.9, "model_keeps_the_order": true, "magnon_bandwidth_meV": 6.7, "spin_wave_stiffness_meV_Å2": 15, "exchange_stiffness_pJ_per_m": 0.03, "mean_spins_with_what_they_induce_μB": {"V1": 1.0}, "chief_couplings": [{"pair": "V1–V1", "distance_Å": 5.39, "neighbours": 2, "J_meV": 0.61}, {"pair": "V1–V1", "distance_Å": 6.32, "neighbours": 2, "J_meV": 0.11}, {"pair": "V1–V1", "distance_Å": 7.15, "neighbours": 2, "J_meV": -0.08}, {"pair": "V1–V1", "distance_Å": 7.69, "neighbours": 2, "J_meV": 0.09}, {"pair": "V1–V1", "distance_Å": 7.82, "neighbours": 2, "J_meV": 0.03}, {"pair": "V1–V1", "distance_Å": 8.11, "neighbours": 4, "J_meV": 0.07}]}, "structure": {"cell": {"a": 14.562, "b": 7.153, "c": 10.452, "beta": 126.57}, "sites": [["Hf", "4a", 0, 0.2433, 0], ["V", "4a", 0.1284, 0.4064, 0.8181], ["V", "4a", 0.2543, 0.0413, 0.7553], ["V", "4a", 0.3645, 0.3987, 0.6746], ["O", "4a", 0.0259, 0.3536, 0.8425], ["O", "4a", 0.091, 0.4554, 0.1606], ["O", "4a", 0.1451, 0.0828, 0.1007], ["O", "4a", 0.2005, 0.192, 0.8217], ["O", "4a", 0.2467, 0.4907, 0.5038], ["O", "4a", 0.3242, 0.1715, 0.6953], ["O", "4a", 0.3497, 0.1072, 0.4005], ["O", "4a", 0.4042, 0.4695, 0.3333], ["O", "4a", 0.4708, 0.3779, 0.6549]], "relaxed_in": "r²SCAN+U (U = 1 eV on V)", "starting_structure": "a calculated one from the Alexandria database"}, "ground_state": {"method": "r²SCAN+U", "program": "dft", "energy_above_hull_meV_per_atom": 49, "magnetic_order": "ferromagnetic", "kind_of_order_is_decided_in_this_method": false}, "notes_on_the_results": {"notes": ["They are fitted to E = −Σ J e·e over pairs of unit vectors, so a positive J favours parallel spins. There are 7 couplings, out to 8.1 Å, which take in those of longer bonds. The fit misses the energies by 0.01 meV per spin, where those energies span 1.7 meV per spin.", "All of one atom's couplings add up to: V1 +1.80 meV.", "In the model this order is stable against every small turn, so no spiral, canting or other order lies lower.", "The magnons are from linear spin-wave theory without anisotropy. Their stiffness is the geometric mean of three principal values that run from 3.8 to 42 meV Å².", "The remaining notes are on the crystal's structure and ground state.", "The magnetic order is undecided, since the lowest states are too close to rank with confidence."]}, "run_times": {"this_property": ["r²SCAN+U single point, 15 runs (spin-polarised): from 24 s (26 atoms, 45 k-points) to 2.6 min (52 atoms, 24 k-points) on 16 vCPUs, summing to 17 min.", "UppASD, classical Heisenberg Monte Carlo temperature scan with the model's ground state and spin waves (2 spins and 14 couplings per cell, supercells of some thousands of spins): 27 s on 16 vCPUs (Intel Xeon).", "Together these used 4.7 vCPU-hours."]}}